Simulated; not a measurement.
{"formula": "NaPrGeS4", "space_group": "P2_1/m", "property": "relaxed structure and formation energy", "method": {"name": "r²SCAN", "program": "our DFT code", "known_error": "On compounds of trivalent lanthanides with 4f in the core in our tests, it missed measured volumes by 1.5% and five formation enthalpies by 0.1 eV per atom on average. Its competing phases and elements may have used any of our builds. Put on one zero, their energies agreed within 0.13 meV per atom in nine of ten, but about one magnetic run in fifty ended in another state."}, "notes": ["A learned potential took the relaxation's first steps, and DFT finished it. No distortion of lower symmetry was looked for, except any that an order of spins or orbitals brings, so the crystal may be unstable against one.", "The hull is built from a list of measured and predicted phases of these elements, in the same method. Most of those were relaxed by a learned potential and then loosely by DFT, which in a few left the potential's cell as it was.", "A label such as S1 counts that element's sites, in the structure's order.", "The formation energy is relative to bcc Na, double hcp Pr, diamond Ge and orthorhombic S₈.", "Our list of phases has no other structure of this formula, so none was compared.", "Pr is calculated as trivalent, with its 4f electrons held in the core, so their moment and levels are left out. Its PAW file is pslibrary's, regenerated with an added f projector that was set by agreement with VASP.", "Holding 4f in the core leaves false steps in formation energy from one lanthanide to the next. The energy above the hull mostly cancels these steps. A frozen 4f shell overstates the lanthanides' contraction. In our r²SCAN tests against measured cells, insulators' volumes were typically 2% too large with Pr or Nd and 1 to 2% too small with Dy to Tm, against 0.5% too large with Y, La or Lu.", "The gap in r²SCAN is usually too narrow, but the 4f levels that are left out, above all Pr's and Tb's, can really lie inside a wide gap, and make the real one narrower still."], "structure": {"cell": {"a": 6.63, "b": 6.66, "c": 8.008, "beta": 105.78}, "sites": [["Na", "2e", 0.2503, 0.25, 0.0626], ["Pr", "2e", 0.2272, 0.25, 0.558], ["Ge", "2e", 0.7673, 0.25, 0.6973], ["S", "2e", 0.5636, 0.25, 0.8685], ["S", "2e", 0.5898, 0.25, 0.4188], ["S", "4f", 0.0097, 0.0046, 0.2582]], "relaxed_in": "r²SCAN", "before_relaxation": {"source": "a calculated one from the Alexandria database", "space_group": "P2_1/m", "cell": {"a": 6.655, "b": 6.69, "c": 8.117, "beta": 105.33}, "sites": [["Na", "2e", 0.2456, 0.25, 0.0611], ["Pr", "2e", 0.2269, 0.25, 0.5574], ["Ge", "2e", 0.7647, 0.25, 0.694], ["S", "2e", 0.5587, 0.25, 0.8641], ["S", "2e", 0.5877, 0.25, 0.4185], ["S", "4f", 0.0107, 0.0053, 0.2622]]}}, "values": {"formation_energy_eV_per_atom": -1.371, "energy_above_hull_meV_per_atom": 11, "band_gap_eV": 2.38, "gap_is_direct": false, "least_direct_gap_eV": 2.47, "density_g_per_cm3": 3.56, "volume_Å3_per_atom": 24.31, "magnetic_order_without_4f_moments": "none", "dimensions_of_bonding": 3, "is_polar": false, "nearest_neighbours_Å": {"Ge–S": 2.17, "Pr–S": 2.85, "Na–S": 2.91}, "neighbours": {"Na": "8 S at 2.91 to 3.54 Å", "Pr": "8 S (6 at 2.85 to 2.96 and 2 at 3.53 Å) and 2 Ge at 3.45 and 3.52 Å [1 more S at 4.07 Å]", "Ge": "4 S (1 at 2.17, 2 at 2.21 and 1 at 2.22 Å) [GeS₄ tetrahedron, angles 100 to 114°]", "S1": "1 Ge at 2.17 Å, 1 Pr at 2.85 Å and 3 Na (1 at 2.91 and 2 at 3.54 Å)", "S2": "1 Ge at 2.22 Å, 3 Pr (1 at 2.91 and 2 at 3.53 Å) and 1 Na at 3.12 Å", "S3": "1 Ge at 2.21 Å, 2 Pr at 2.94 and 2.96 Å and 2 Na at 3.01 and 3.17 Å"}, "shortest_distances_of_other_pairs_Å": {"Na–Ge": 3.7}, "lowest_mixture_of_other_formulas": [{"formula": "Pr2GeS5", "space_group": "P2_1/c", "share_of_atoms": 0.571, "formation_energy_eV_per_atom": -1.668, "structure_is_by_analogy": true}, {"formula": "Na2GeS3", "space_group": "P2_1/c", "share_of_atoms": 0.429, "formation_energy_eV_per_atom": -1.001, "structure_is_from": "the Materials Project"}], "energy_above_that_mixture_meV_per_atom": 11}, "notes_on_the_results": {"notes": ["Through its 8 S, Na shares faces with 2 Pr, edges with 4 Na, 2 Pr and 3 Ge, and corners with 2 Na, 4 Pr and 2 Ge. Through its 8 S, Pr shares faces with 2 Na, edges with 2 Na, 4 Pr and 4 Ge, and corners with 4 Na and 2 Pr. Through its 4 S, Ge shares edges with 3 Na and 4 Pr, and corners with 2 Na.", "No moments survive from a start with parallel spins.", "The band gap is indirect, from Γ to the zone-boundary point k = (0.5, 0, 0). The least direct gap lies at Γ. Here k is in the reciprocal axes of the conventional cell."]}, "run_times": {"relaxation_and_ground_state": ["The learned potential PET-OMat, first guess at the structure, which DFT may not use (14 atoms): 8 s on 4 vCPUs (Intel Xeon).", "Our DFT code, r²SCAN single point (14 atoms, 30 k-points, spin-polarised): 14 s on 4 vCPUs (Intel Xeon).", "Our DFT code, r²SCAN single point (14 atoms, 120 k-points): 9 s on 16 vCPUs (Intel Xeon).", "Our DFT code, r²SCAN relaxation (14 atoms, 30 k-points, 6 steps): 8 s on 16 vCPUs (Intel Xeon).", "Our DFT code, r²SCAN single point with band energies (14 atoms, 30 k-points, bands at 76 k-points): 9 s on 16 vCPUs (Intel Xeon).", "Our DFT code, r²SCAN single point with band energies, 2 runs (14 atoms, 30 k-points): 14 s (bands at 10 k-points) and 16 s (bands at 20 k-points) on 4 vCPUs (Intel Xeon).", "Together these used 10 vCPU-minutes."]}}